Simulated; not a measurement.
{"formula": "Zr3Ir4Ge2Si2", "space_group": "Immm", "property": "Mössbauer parameters", "of": {"nucleus": "193Ir"}, "method": {"name": "r²SCAN", "program": "dft", "known_error": "These runs use's own PAW data, which differ from the ground state's."}, "notes": ["Spin–orbit coupling is left out, which can move the gradients at and beside Ir. In our tests it moved some heavy elements' by next to nothing, and Bi's in Bi₂Se₃ by over half."], "values": {"sites": {"Ir": {"isomer_shift_mm_per_s": -0.26, "quadrupole_splitting_mm_per_s": -2.0, "Vzz_1e21_V_per_m2": -12.9, "asymmetry": 0.18, "Vzz_axis": "at 62° to its shortest bond (to Ge)"}}}, "structure": {"cell": {"a": 3.901, "b": 6.902, "c": 13.217}, "sites": [["Zr", "2a", 0, 0, 0], ["Zr", "4j", 0.5, 0, 0.3757], ["Ir", "8l", 0, 0.2972, 0.3236], ["Ge", "4h", 0, 0.1963, 0.5], ["Si", "4i", 0, 0, 0.2176]], "relaxed_in": "r²SCAN", "starting_structure": "a guess, made by putting other elements into another crystal's structure, and relaxing or resizing it with learned potentials"}, "ground_state": {"method": "r²SCAN", "program": "dft", "energy_above_hull_meV_per_atom": 20, "magnetic_order": "none"}, "notes_on_the_results": {"notes": ["The parameters are for atoms at rest. Velocities are for the γ ray of 73 keV. The splitting has the sign of eQVzz, for the ground level's tabulated quadrupole moment Q of +751 mb (Stone, IAEA, INDC(NDS)-0833, 2021).", "By Löwdin's projections in the DFT code, Ir's d orbitals hold 8.07 electrons, and dxy + dx²−y² − (dxz + dyz)/2 − dz² is +0.03, with z along the axis of Vzz. These counts move charge from anions to cations, so they compare only between sites with like neighbours, and to about 0.03 electron. A positive imbalance makes Vzz more positive, but uneven p orbitals, which aren't counted, often outweigh it.", "The isomer shift is against Ir metal, from the density at the nucleus by a straight line that is fitted to the measured shifts of 7 sites. So few sites make the known error itself unsure, and five of them are complex ions, which we calculated in salts of our own choice."]}, "run_times": {"this_property": ["r²SCAN single point with electric field gradients (11 atoms, 1,080 k-points): 2.5 min on 4 vCPUs (Intel Xeon).", "r²SCAN single point with electric field gradients on a coarser k-mesh as a check (11 atoms, 540 k-points): 28 s on 4 vCPUs (Intel Xeon).", "r²SCAN single point (11 atoms, 540 k-points): 38 s on 4 vCPUs (AMD EPYC).", "Together these used 14 vCPU-minutes."]}}